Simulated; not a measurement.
{"material": "Ni(001) on BaO-ended BaZrO₃(001) (cubic perovskite structure)", "family": "metal films on oxides and halides", "design": {"metal": "Ni(001)", "substrate": "BaZrO3(001):BaO"}, "interface": "Ni(001) on BaO-ended BaZrO₃(001) (cubic perovskite structure)", "metal_structure": "fcc", "model": "A clean film on a clean face, at 0 K. It is strained to a common cell with at least six of its atoms to a layer, and never to a smaller one or a multiple of that, even where the two lattices match, so it usually meets the face at many different sites. The work of adhesion is the work to part them, or twice the metal's surface energy if that is less. The contact angle follows from it by the Young–Dupré equation.", "method": "r²SCAN+rVV10 with PAW at 450 eV, in the DFT code. The learned potential PET-MAD searched for the face's reconstruction and the film's placing, and DFT relaxed the lowest that it found, with the ceramic's lower half held and the film's outer layers rigid. There is no dipole correction. Each material's crystal and surface energy, and an insulator's band edges, were calculated once beforehand, and aren't among this design's timed runs.", "check_against_measurements": {"summary": "The work of adhesion was compared with published wetting, mostly read at second hand (Harding 1970, Ogino 1973, Li 1992, Gladkikh 2015, and others). Nearly all is of liquid drops, whose works were divided by 0.78, the median ratio of the liquids' measured tensions to the calculated surface energies. On 46 pairs, changes were 0.73 J/m² off, against 0.84 for predicting none, but changes of substrate alone were no better than predicting none, and Fe, Co and Ni on silica came out about 1 J/m² too low. So the least change is supported only for a change of metal. A single contact angle, fitted to all pairs, does better, at 0.60. Pairs that reacted in the laboratory were left out, though some are allowed here, such as Ti on MgO. The angle was not scored, and the height and the barrier are unchecked. Three pairs that were found later, on Y₂O₃ and BaTiO₃, were missed by 0.4 to 0.6 J/m², and leave those figures nearly as they are. Only 16 of the listed crystals were compared, so the rest are unchecked, as are films of Sb, Bi and compounds.", "properties": {"work of adhesion": {"bar": "missed, with an error in a change of 0.73 J/m² where at most 0.45 was allowed, and 73% of signs right where 80% were needed", "least_change_taken_as_resolved": "0.8 J/m²"}}, "failed": {"a work of adhesion's change between two substrates": "an error in a change of 0.68 J/m², against a bar of 0.45 and 0.60 for predicting no change"}}, "warnings": ["The pair was screened for reactions by a potential with no spin, which can miss this metal's."], "work_of_adhesion_J_per_m2": 1.14, "work_to_part_J_per_m2": 1.14, "work_to_part_before_sides_relax_J_per_m2": 1.84, "work_to_part_by_PET_MAD_J_per_m2": 0.88, "given_back_as_sides_relax_J_per_m2": {"film": 0.62, "ceramic": 0.07}, "contact_angle_degrees": 127, "metal_surface_energy_J_per_m2": 2.91, "ceramic_surface_energy_mean_of_both_faces_J_per_m2": 1.36, "first_layer_above_highest_ceramic_atom_angstrom": 2.36, "first_layer_to_nearest_ceramic_atom": {"Ni–Ba": {"least_angstrom": 2.84, "mean_angstrom": 3.18, "film_atoms": 18, "film_atoms_near_the_least": 10, "near_means_within_angstrom": 0.35}, "Ni–O": {"least_angstrom": 1.92, "mean_angstrom": 2.91, "film_atoms": 18, "film_atoms_near_the_least": 6, "near_means_within_angstrom": 0.35}, "Ni–Zr": {"least_angstrom": 3.99, "mean_angstrom": 4.77, "film_atoms": 18, "film_atoms_near_the_least": 6, "near_means_within_angstrom": 0.35}}, "in_the_top_angstrom_of_a_cell_of_the_bare_face": "1 O and 1 Ba", "area_angstrom2": 105.5, "film_principal_strains": [0.0364, -0.0587], "angle_as_laid_between_film_shortest_in_plane_bond_and_face_shortest_repeat_degrees": 33.7, "k_mesh": [3, 2, 1], "electron_barrier_with_HSE06_edges_eV": 1.75, "ceramic_HSE06_gap_on_its_mesh_eV": 4.71, "barrier_range_over_the_middle_atoms_eV": 0.81, "barrier_definition": "The bulk's HSE06 conduction edge, lined up on the electrostatic potential at the slab's middle atoms, less the slab's r²SCAN+rVV10 Fermi level. The range is the span of those atoms' line-ups. That span is between single sites of a thin, relaxed slab, and isn't the mean's error. In 173 test designs the innermost atoms alone moved the mean by at most about 0.25 eV.", "bulk_HSE06_and_r2SCAN_edges_seconds_on_16_CPUs": 10, "structure_relaxed_by_PET_MAD": {"cell_angstrom": [[8.387, 0.0, 0.0], [0.0, 12.58, 0.0], [0.0, 0.0, 24.879]], "elements": ["Ba", "Ba", "Ba", "Ba", "Ba", "Ba", "O", "O", "O", "O", "O", "O", "Zr", "Zr", "Zr", "Zr", "Zr", "Zr", "O", "O", "O", "O", "O", "O", "O", "O", "O", "O", "O", "O", "Ba", "Ba", "Ba", "Ba", "Ba", "Ba", "O", "O", "O", "O", "O", "O", "Zr", "Zr", "Zr", "Zr", "Zr", "Zr", "O", "O", "O", "O", "O", "O", "O", "O", "O", "O", "O", "O", "Ni", "Ni", "Ni", "Ni", "Ni", "Ni", "Ni", "Ni", "Ni", "Ni", "Ni", "Ni", "Ni", "Ni", "Ni", "Ni", "Ni", "Ni", "Ni", "Ni", "Ni", "Ni", "Ni", "Ni", "Ni", "Ni", "Ni", "Ni", "Ni", "Ni", "Ni", "Ni", "Ni", "Ni", "Ni", "Ni", "Ni", "Ni", "Ni", "Ni", "Ni", "Ni", "Ni", "Ni", "Ni", "Ni", "Ni", "Ni", "Ni", "Ni", "Ni", "Ni", "Ni", "Ni", "Ni", "Ni", "Ni", "Ni", "Ni", "Ni", "Ni", "Ni", "Ni", "Ni", "Ni", "Ni", "Ni", "Ni", "Ni", "Ni", "Ni", "Ni"], "positions_angstrom": [[8.423, -0.018, 11.573], [8.382, 4.194, 11.569], [8.341, 8.4, 11.572], [4.193, -0.005, 11.505], [4.19, 4.196, 11.528], [4.188, 8.394, 11.502], [2.241, 10.547, 11.746], [2.255, 2.067, 11.698], [2.094, 6.508, 11.726], [6.145, 10.424, 11.746], [6.29, 1.88, 11.727], [6.131, 6.323, 11.696], [2.105, 10.492, 9.65], [2.112, 2.102, 9.628], [2.083, 6.321, 9.646], [6.278, 10.478, 9.649], [6.3, 2.068, 9.646], [6.271, 6.288, 9.626], [0.0, 10.482, 9.695], [0.017, 2.104, 9.649], [-0.017, 6.281, 9.648], [4.193, 10.482, 9.543], [4.213, 2.106, 9.561], [4.174, 6.277, 9.561], [2.087, 0.009, 9.585], [2.084, 4.213, 9.669], [2.078, 8.41, 9.567], [6.31, -0.022, 9.566], [6.303, 4.175, 9.669], [6.299, 8.378, 9.583], [0.0, 0.0, 7.491], [0.0, 4.193, 7.491], [0.0, 8.387, 7.491], [4.193, 0.0, 7.491], [4.193, 4.193, 7.491], [4.193, 8.387, 7.491], [2.097, 10.483, 7.491], [2.097, 2.097, 7.491], [2.097, 6.29, 7.491], [6.29, 10.483, 7.491], [6.29, 2.097, 7.491], [6.29, 6.29, 7.491], [2.097, 10.483, 5.516], [2.097, 2.097, 5.516], [2.097, 6.29, 5.516], [6.29, 10.483, 5.516], [6.29, 2.097, 5.516], [6.29, 6.29, 5.516], [8.386, 10.483, 5.502], [8.386, 2.097, 5.502], [8.386, 6.29, 5.502], [4.193, 10.483, 5.502], [4.193, 2.097, 5.502], [4.193, 6.29, 5.502], [2.096, -0.0, 5.5], [2.096, 4.193, 5.5], [2.096, 8.386, 5.5], [6.29, -0.0, 5.5], [6.29, 4.193, 5.5], [6.29, 8.386, 5.5], [10.516, 6.823, 13.6], [8.421, 5.979, 14.222], [10.975, 10.683, 13.661], [9.076, 9.45, 14.271], [7.112, 8.156, 14.27], [5.917, 6.311, 13.552], [12.119, 5.302, 14.248], [10.853, 14.659, 13.554], [9.661, 12.813, 14.27], [7.701, 11.516, 14.274], [5.801, 10.288, 13.657], [12.337, 8.624, 14.235], [10.024, 16.709, 14.212], [8.355, 14.99, 14.223], [6.254, 14.152, 13.601], [12.84, 12.343, 14.236], [6.751, 16.842, 14.215], [13.042, 15.672, 14.248], [12.148, 6.976, 15.871], [10.237, 5.702, 15.872], [12.582, 10.484, 15.728], [10.74, 9.058, 15.868], [8.86, 7.69, 15.858], [6.89, 6.339, 15.873], [5.176, 4.838, 15.929], [13.012, 13.995, 15.87], [11.228, 12.538, 15.908], [9.38, 11.139, 15.897], [7.396, 9.828, 15.898], [5.55, 8.428, 15.914], [11.597, 16.13, 15.927], [9.885, 14.628, 15.874], [7.915, 13.279, 15.861], [6.038, 11.907, 15.873], [8.388, 16.773, 15.932], [6.538, 15.266, 15.871], [10.484, 7.338, 17.645], [8.621, 5.94, 17.645], [10.95, 10.832, 17.645], [9.086, 9.434, 17.645], [7.223, 8.037, 17.645], [5.359, 6.639, 17.645], [11.882, 5.241, 17.645], [11.416, 14.327, 17.645], [9.552, 12.929, 17.645], [7.689, 11.531, 17.645], [5.825, 10.133, 17.645], [12.348, 8.736, 17.645], [10.018, 16.423, 17.645], [8.155, 15.026, 17.645], [6.291, 13.628, 17.645], [12.814, 12.23, 17.645], [6.757, 17.122, 17.645], [13.28, 15.724, 17.645], [12.115, 6.988, 19.379], [10.251, 5.591, 19.379], [12.581, 10.483, 19.379], [10.717, 9.085, 19.379], [8.854, 7.687, 19.379], [6.99, 6.29, 19.379], [5.126, 4.892, 19.379], [13.047, 13.977, 19.379], [11.183, 12.579, 19.379], [9.32, 11.182, 19.379], [7.456, 9.784, 19.379], [5.592, 8.386, 19.379], [11.649, 16.074, 19.379], [9.786, 14.676, 19.379], [7.922, 13.278, 19.379], [6.058, 11.88, 19.379], [8.388, 16.773, 19.379], [6.524, 15.375, 19.379]]}, "structure_relaxed_by_DFT": {"cell_angstrom": [[8.387, 0.0, 0.0], [0.0, 12.58, 0.0], [0.0, 0.0, 24.879]], "elements": ["Ba", "Ba", "Ba", "Ba", "Ba", "Ba", "O", "O", "O", "O", "O", "O", "Zr", "Zr", "Zr", "Zr", "Zr", "Zr", "O", "O", "O", "O", "O", "O", "O", "O", "O", "O", "O", "O", "Ba", "Ba", "Ba", "Ba", "Ba", "Ba", "O", "O", "O", "O", "O", "O", "Zr", "Zr", "Zr", "Zr", "Zr", "Zr", "O", "O", "O", "O", "O", "O", "O", "O", "O", "O", "O", "O", "Ni", "Ni", "Ni", "Ni", "Ni", "Ni", "Ni", "Ni", "Ni", "Ni", "Ni", "Ni", "Ni", "Ni", "Ni", "Ni", "Ni", "Ni", "Ni", "Ni", "Ni", "Ni", "Ni", "Ni", "Ni", "Ni", "Ni", "Ni", "Ni", "Ni", "Ni", "Ni", "Ni", "Ni", "Ni", "Ni", "Ni", "Ni", "Ni", "Ni", "Ni", "Ni", "Ni", "Ni", "Ni", "Ni", "Ni", "Ni", "Ni", "Ni", "Ni", "Ni", "Ni", "Ni", "Ni", "Ni", "Ni", "Ni", "Ni", "Ni", "Ni", "Ni", "Ni", "Ni", "Ni", "Ni", "Ni", "Ni", "Ni", "Ni", "Ni", "Ni"], "positions_angstrom": [[8.417, -0.012, 11.534], [8.387, 4.194, 11.528], [8.358, 8.399, 11.534], [4.204, -0.017, 11.479], [4.194, 4.192, 11.476], [4.183, 8.403, 11.479], [2.233, 10.556, 11.728], [2.272, 2.061, 11.68], [2.098, 6.511, 11.694], [6.154, 10.41, 11.728], [6.289, 1.875, 11.695], [6.117, 6.324, 11.679], [2.106, 10.492, 9.639], [2.117, 2.096, 9.616], [2.085, 6.319, 9.626], [6.282, 10.474, 9.639], [6.302, 2.067, 9.627], [6.271, 6.29, 9.615], [0.0, 10.483, 9.679], [0.019, 2.103, 9.641], [-0.018, 6.283, 9.64], [4.194, 10.483, 9.542], [4.214, 2.108, 9.547], [4.173, 6.278, 9.547], [2.085, 0.01, 9.573], [2.081, 4.211, 9.655], [2.076, 8.411, 9.559], [6.31, -0.025, 9.56], [6.306, 4.175, 9.655], [6.302, 8.377, 9.573], [0.0, 0.0, 7.491], [0.0, 4.193, 7.491], [0.0, 8.387, 7.491], [4.193, 0.0, 7.491], [4.193, 4.193, 7.491], [4.193, 8.387, 7.491], [2.097, 10.483, 7.491], [2.097, 2.097, 7.491], [2.097, 6.29, 7.491], [6.29, 10.483, 7.491], [6.29, 2.097, 7.491], [6.29, 6.29, 7.491], [2.097, 10.483, 5.516], [2.097, 2.097, 5.516], [2.097, 6.29, 5.516], [6.29, 10.483, 5.516], [6.29, 2.097, 5.516], [6.29, 6.29, 5.516], [8.386, 10.483, 5.502], [8.386, 2.097, 5.502], [8.386, 6.29, 5.502], [4.193, 10.483, 5.502], [4.193, 2.097, 5.502], [4.193, 6.29, 5.502], [2.096, -0.0, 5.5], [2.096, 4.193, 5.5], [2.096, 8.386, 5.5], [6.29, -0.0, 5.5], [6.29, 4.193, 5.5], [6.29, 8.386, 5.5], [10.541, 6.801, 13.629], [8.439, 5.995, 14.288], [10.932, 10.733, 13.74], [9.069, 9.424, 14.336], [7.12, 8.101, 14.337], [5.882, 6.269, 13.584], [12.086, 5.276, 14.312], [10.896, 14.695, 13.586], [9.653, 12.865, 14.338], [7.706, 11.54, 14.336], [5.844, 10.233, 13.739], [12.284, 8.628, 14.294], [9.992, 16.69, 14.276], [8.334, 14.97, 14.288], [6.231, 14.162, 13.63], [12.877, 12.337, 14.293], [6.784, 16.856, 14.278], [13.078, 15.696, 14.315], [12.146, 6.969, 15.93], [10.228, 5.694, 15.931], [12.581, 10.482, 15.785], [10.733, 9.066, 15.941], [8.858, 7.692, 15.923], [6.897, 6.33, 15.95], [5.174, 4.84, 15.975], [13.014, 13.997, 15.928], [11.233, 12.526, 15.955], [9.373, 11.142, 15.942], [7.401, 9.823, 15.942], [5.542, 8.439, 15.955], [11.599, 16.125, 15.975], [9.878, 14.636, 15.95], [7.916, 13.273, 15.923], [6.041, 11.9, 15.94], [8.388, 16.773, 15.994], [6.547, 15.272, 15.931], [10.484, 7.338, 17.723], [8.62, 5.94, 17.723], [10.95, 10.832, 17.723], [9.086, 9.434, 17.723], [7.222, 8.036, 17.723], [5.358, 6.639, 17.723], [11.881, 5.241, 17.723], [11.415, 14.326, 17.723], [9.552, 12.929, 17.723], [7.688, 11.531, 17.723], [5.824, 10.133, 17.723], [12.347, 8.735, 17.723], [10.018, 16.423, 17.723], [8.154, 15.025, 17.723], [6.29, 13.628, 17.723], [12.813, 12.23, 17.723], [6.756, 17.122, 17.723], [13.279, 15.724, 17.723], [12.114, 6.988, 19.457], [10.251, 5.59, 19.457], [12.58, 10.483, 19.457], [10.717, 9.085, 19.457], [8.853, 7.687, 19.457], [6.989, 6.289, 19.457], [5.126, 4.892, 19.457], [13.046, 13.977, 19.457], [11.182, 12.579, 19.457], [9.319, 11.181, 19.457], [7.455, 9.784, 19.457], [5.592, 8.386, 19.457], [11.648, 16.074, 19.457], [9.785, 14.676, 19.457], [7.921, 13.278, 19.457], [6.057, 11.88, 19.457], [8.387, 16.772, 19.457], [6.523, 15.375, 19.457]]}, "run_times": ["search of a film's placings with PET-MAD (132 atoms): 161 s on 16 vCPUs (AMD EPYC).", "r²SCAN+rVV10 relaxation of a slab (132 atoms): 674 s on 60 vCPUs (AMD EPYC).", "r²SCAN+rVV10 relaxation of a slab, 5 runs (60 to 72 atoms): 49 to 4,136 s each on 16 vCPUs (AMD EPYC).", "r²SCAN+rVV10 levels of a slab (132 atoms): 105 s on 60 vCPUs (AMD EPYC)."]}